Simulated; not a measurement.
{"formula": "Bi2S3", "space_group": "Pnma", "property": "the electronic and static permittivities, Born charges and optical vibrations at Γ", "method": {"name": "the dielectric response, starting from the crystal as relaxed in HSEsol", "program": "our DFT code", "as_run": ["Our DFT code calculated the response to a field and the vibrations at Γ by perturbation theory in HSEsol, for the relaxed crystal. The force constants come from a coarser k-mesh than usual, and are corrected by the change that r²SCAN shows between the two."], "in_general": "Perturbation theory gives the electronic permittivity and, except in most magnets, the Born charges. Where it can't take the ground state's functional, another stands in. Harmonic vibrations give the ions' part. Against measurements, r²SCAN's electronic permittivity was typically 5% off (HSE06's 2%), at worst 31% high or 66% low, and the top frequency 3%. Across 120 crystals, r²SCAN's static permittivity was typically 4% off below 20, and 21% above. Our DFT code gives the electrons' response and force constants. A repeat uses VASP. Our own scripts take slopes where runs give only forces or Berry phases, impose symmetry and sum rules, find the modes, and apply Gonze and Lee's formulas."}, "notes": ["Our DFT code calculated the response to a field and the vibrations at Γ by perturbation theory in HSEsol, for the relaxed crystal. The force constants come from a coarser k-mesh than usual, and are corrected by the change that r²SCAN shows between the two."], "caution": "Some of these results are doubtful; see the notes after them.", "values": {"electronic_permittivity": null, "static_permittivity": null, "refractive_index": null, "birefringence": null, "lowest_optical_vibration_at_Γ_in_cm⁻¹": null, "highest_vibration_at_Γ_without_the_longitudinal_shift_in_cm⁻¹": null, "highest_vibration_at_Γ_with_the_longitudinal_shift_in_cm⁻¹": null}, "structure": {"cell": {"a": 11.32, "b": 3.948, "c": 11.012}, "sites": [["Bi", "4c", 0.017, 0.25, 0.1753], ["Bi", "4c", 0.34, 0.25, 0.9689], ["S", "4c", 0.0477, 0.25, 0.628], ["S", "4c", 0.2134, 0.25, 0.3086], ["S", "4c", 0.3775, 0.25, 0.5572]], "relaxed_in": "HSEsol", "starting_structure": "a measured one from the Crystallography Open Database"}, "notes_on_the_results": {"notes": ["This tool's values are printed only as calculated, and are too unsure to count as results. The response to a field didn't converge with the k-points of our usual mesh, nor with those of a finer one.", "Electronic permittivity ε∞, with the ions held: 9.06 along a, 12.70 along b and 12.28 along c, with a mean of 11.35. Well below the gap and above the vibrations, the mean gives a refractive index of 3.369, and the birefringence is 0.553. Light that passes straight through the layers has indices of 3.505 and 3.563, which differ by 0.058.", "Born charges in e, as means over directions: Bi1 +5.26 (principal values +3.07, +5.62 and +7.09), Bi2 +4.91 (principal values +3.72, +4.32 and +6.71), S1 −3.49 (principal values −4.26, −4.09 and −2.13), S2 −3.10 (principal values −3.67, −3.62 and −2.01), S3 −3.58 (principal values −4.56, −4.13 and −2.05).", "Static permittivity, with the ions free and the cell held: 17.7 along a, 90.2 along b and 83.3 along c, with a mean of 63.7. For a field straight across the layers it is 17.7. Of the 52.4 that the ions add to the mean, 19.9 comes from the vibration at 108 cm⁻¹ (kinetic energy 81% S and 19% Bi), 8.36 from that at 83 cm⁻¹ (75% Bi and 25% S) and 6.97 from that at 117 cm⁻¹ (70% S and 30% Bi). The lowest vibration that adds 0.1 or more is at 29 cm⁻¹ (91% Bi), and adds 0.43. The polar vibrations' mean frequency, weighted by what each adds and taken over inverse squares, is 75 cm⁻¹.", "Optical vibrations at Γ, without the longitudinal shift, run from 20 to 314 cm⁻¹, and number 57. The lowest one's kinetic energy is 87% Bi and 13% S, and the highest one's 90% S. With the field that a long polar wave brings, the highest frequency in any direction is 315 cm⁻¹."], "on_the_method": {"caveats": ["This tool's values are printed only as calculated, and are too unsure to count as results."]}}, "run_times": {"this_calculation": ["Our DFT code, HSEsol DFPT Γ-point phonons with their ground state (20 atoms, 12 k-points): 20 min on 32 vCPUs (AMD EPYC).", "Our DFT code, r²SCAN DFPT Γ-point phonons with their ground state, 2 runs (20 atoms): 4.6 min (12 k-points) and 7.2 min (32 k-points) on 16 vCPUs (Intel Xeon).", "Our DFT code, HSEsol DFPT permittivity and Born charges with their ground state, 2 runs (20 atoms): 17 min (12 k-points) and 5.3 h (63 k-points) on 32 vCPUs (AMD EPYC).", "Our DFT code, r²SCAN DFPT permittivity and Born charges with their ground state, 3 runs (20 atoms): from 63 s (12 k-points) to 5.6 min (32 k-points, 160-point k-mesh for the field's response in a reduced basis) on 16 vCPUs, summing to 9.9 min.", "Together these used 194 vCPU-hours."]}}